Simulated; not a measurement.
{"formula": "Ca2H3Br", "space_group": "P-3m1", "property": "relaxed structure and formation energy", "method": {"name": "r²SCAN", "program": "dft", "known_error": "On compounds other than oxides and halides in our tests, it missed measured formation enthalpies by 0.06 eV per atom and volumes by 1.6% on average. Its competing phases and elements may have used any of our builds. Put on one zero, their energies agreed within 0.13 meV per atom in nine of ten, but about one magnetic run in fifty ended in another state."}, "notes": ["A learned potential took the relaxation's first steps, and DFT finished it. No distortion of lower symmetry was looked for, except any that an order of spins or orbitals brings, so the crystal may be unstable against one.", "The hull is built from a list of measured and predicted phases of these elements, in the same method. Most of those were relaxed by a learned potential and then loosely by DFT, which in a few left the potential's cell as it was.", "The formation energy leaves out zero-point energy, which matters with so much hydrogen.", "A label such as H1 counts that element's sites, in the structure's order.", "The formation energy is relative to fcc Ca, H₂ molecules and solid Br₂.", "Our list of phases has no other structure of this formula, so none was compared.", "The gap in r²SCAN is typically 20 to 30% too narrow, by our tests."], "values": {"formation_energy_eV_per_atom": -1.089, "energy_above_hull_meV_per_atom": 14, "cohesive_energy_eV_per_atom": 3.17, "band_gap_eV": 2.1, "gap_is_direct": false, "least_direct_gap_eV": 2.55, "density_g_per_cm3": 3.01, "volume_Å3_per_atom": 15.0, "magnetic_order": "none", "dimensions_of_bonding": 3, "is_polar": false, "nearest_neighbours_Å": {"Ca–H": 2.26, "H–H": 2.47, "Ca–Br": 3.12}, "neighbours": {"Ca": "7 H (3 at 2.26, 1 at 2.29 and 3 at 2.58 Å) and 3 Br at 3.12 Å", "H1": "6 H at 2.47 Å and 6 Ca at 2.58 Å", "H2": "4 Ca (3 at 2.26 and 1 at 2.29 Å)", "Br": "6 Ca at 3.12 Å"}, "shortest_distances_of_other_pairs_Å": {"Ca–Ca": 3.39}, "lowest_mixture_of_other_formulas": [{"formula": "CaH2", "space_group": "Pnma", "share_of_atoms": 0.5, "formation_energy_eV_per_atom": -0.673, "structure_is_from": "the Materials Project"}, {"formula": "CaHBr", "space_group": "P4/nmm", "share_of_atoms": 0.5, "formation_energy_eV_per_atom": -1.533, "structure_is_from": "the Materials Project"}], "energy_above_that_mixture_meV_per_atom": 14}, "structure": {"cell": {"a": 3.894, "c": 6.855}, "sites": [["Ca", "2d", "1/3", "2/3", 0.185], ["H", "1a", 0, 0, 0], ["H", "2d", "1/3", "2/3", 0.8512], ["Br", "1b", 0, 0, 0.5]], "relaxed_in": "r²SCAN", "before_relaxation": {"source": "a calculated one from the Materials Project", "space_group": "P-3m1", "cell": {"a": 3.903, "c": 6.854}, "sites": [["Ca", "2d", "1/3", "2/3", 0.1858], ["H", "1a", 0, 0, 0], ["H", "2d", "1/3", "2/3", 0.8505], ["Br", "1b", 0, 0, 0.5]]}}, "notes_on_the_results": {"notes": ["Through its 7 H and 3 Br, Ca shares faces with 9 Ca, edges with 3 Ca, and corners with 6 Ca.", "The relaxed crystal is itself among the listed phases, one from the Materials Project, and the Materials Project or the COD lists a sample in its space group.", "No moments survive from a start with parallel spins.", "The band gap is indirect, from A to a point near k = (0.17, 0.17, 0.5). The least direct gap lies at A. Here k is in the reciprocal axes of the conventional cell."]}, "run_times": {"relaxation_and_ground_state": ["r²SCAN single point (6 atoms, 144 k-points, spin-polarised): 6 s on 4 vCPUs (AMD EPYC).", "r²SCAN relaxation, 2 runs (6 atoms): 8 s (144 k-points, 6 steps) and 9 s (450 k-points, 4 steps) on 4 vCPUs (AMD EPYC).", "r²SCAN single point with band energies, 2 runs (6 atoms, 144 k-points): 4 s (bands at 15 k-points) and 6 s (bands at 77 k-points) on 4 vCPUs (AMD EPYC).", "Together these used 2.2 vCPU-minutes."]}}